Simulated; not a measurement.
{"formula": "RbBSe3", "space_group": "P2_1/c", "property": "point defect", "of": {"defect": "Rb vacancy"}, "method": {"name": "r²SCAN+rVV10 supercell at one k-point, searched from several starting structures in PBEsol, corrected for its size, and set against HSE06's band edges", "program": "VASP 6.6.1, with our DFT code for the band edges and the permittivity, and pydefect 0.10.1 for the correction", "known_error": "This sort of defect wasn't checked systematically, but donors' levels deeper than 0.1 eV were 0.4 eV from measured ones on average, and anion vacancies' 0.6 eV, and localised holes were up to 0.8 eV too deep; formation energies were 0.5 eV off for Schottky and Frenkel pairs, nearly all in halides, and a like calculation of neutral oxygen vacancies was 0.8 eV off."}, "notes": ["Charges from +3 to −1 were calculated, in a supercell of 60 atoms whose images lie 10.6 Å apart. There, at one mean-value k-point, away from Γ, VASP relaxed ten defect structures with PBEsol, and then, with r²SCAN+rVV10, the best at each charge that the defect held. A relaxation stops, often at its first step in the second functional, once it is predicted to gain under 4 meV more in the first or 8 meV in the second, and that gain is counted. One that runs out of steps may have up to 50 meV left. The size correction (after Kumagai and Oba) uses a static permittivity of 6.1 to 9.7 by axis.", "The remaining notes are on the crystal's structure and ground state.", "The gap in r²SCAN+rVV10 is typically 20 to 30% too narrow, by our tests."], "caution": "Some of these results are doubtful; see the notes after them.", "values": {"host_band_gap_eV": 2.5, "stable_charges": [0, -1], "further_charges_may_be_stable": true, "transition_levels": [{"charges": "0/-1", "above_valence_band_eV": 0.55, "below_conduction_band_eV": 1.95, "kind": "hole localised at the defect"}], "formation_energy_with_fermi_level_at_valence_band_top_eV": {"0": 0.84, "-1": 1.39}, "formation_energy_with_fermi_level_in_mid_gap_eV": 0.14, "growth_for_these_energies": {"favours_the_defect": "most", "chemical_potentials_from_elements_at_0_K_eV": {"Rb": -2.55}, "in_equilibrium_with": ["solid Rb₂B₂Se₇ from the Materials Project", "solid Rb₄B₉Se₉ from the Materials Project"]}, "opposite_growth": {"chemical_potentials_from_elements_at_0_K_eV": {"Rb": -2.14}, "in_equilibrium_with": ["solid Rb₃BSe₃ (structure by analogy)"], "adds_to_formation_energy_eV": 0.41}, "unpaired_electrons": {"0": 1, "-1": 0}}, "structure": {"cell": {"a": 7.211, "b": 12.312, "c": 6.169, "beta": 105.11}, "sites": [["Rb", "4e", 0.2437, 0.0764, 0.2948], ["B", "4e", 0.1982, 0.7294, 0.1789], ["Se", "4e", 0.0353, 0.6921, 0.8633], ["Se", "4e", 0.2969, 0.5872, 0.3384], ["Se", "4e", 0.4427, 0.6805, 0.6767]], "relaxed_in": "r²SCAN+rVV10", "starting_structure": "a measured one from the Crystallography Open Database"}, "ground_state": {"method": "r²SCAN+rVV10", "program": "our DFT code", "energy_above_hull_meV_per_atom": 0, "magnetic_order": "none"}, "notes_on_the_results": {"notes": ["Aligned by the mean electrostatic potential, HSE06's valence-band top lies 0.33 eV below r²SCAN+rVV10's, and its conduction-band bottom 0.34 eV above r²SCAN+rVV10's, whose gap is 1.82 eV with the supercell's settings. Unless it is said below, a deep level stays put while those edges move, so its depth changes by that edge's shift.", "At the level (0/−1) the hole is localised on a pair of Se that were 3.43 Å apart. Its energy is taken from the orbital that it empties, in the distorted cell with that orbital filled, since r²SCAN would spread it out, and moves with the valence-band top from r²SCAN to HSE06. In our tests holes that spread this far over their neighbours came out 0.2 to 0.3 eV too deep in a cell of the usual size. It isn't known whether the defect can turn positive, since no starting structure put a second hole into the first one's distortion.", "At a charge of −1, its 10 nearest Se (at first 3.48 to 3.84 Å away) move by under 0.05 Å on average, and its nearest B (at first 3.74 Å away) moves by under 0.05 Å on average. At a charge of 0 the defect has the localised hole. It is shared by two Se, which close from 3.43 to 3.19 Å and hold 35% and 22% of its orbital.", "The following capture's numbers are only for information, and aren't settled, since the carrier is loosely trapped, and in GaN such a one's emission came out 0.8 eV too low. At a charge of 0 the defect can capture an electron from the conduction-band bottom, which frees 1.95 eV. The atoms then move, by 4.2 amu^½ Å in mass-weighted distance, and give 0.44 eV to phonons, so the emission peaks at 1.52 eV. Of that relaxation, 0.14 eV is the correction for the cell's size, mostly for the ions' polarisation beyond it. The motion and its forces are only those within the cell. By the forces that set off that motion, the phonons' mean energy is 32 meV, and so the Huang–Rhys factor is 14. That makes the band 0.28 eV wide at half its height in the cold, and 0.38 eV at 300 K. The two states' parabolas cross 1.3 eV up, which is the classical barrier to capture without light. Any error in HSE06's gap passes into these energies.", "With the Fermi level less than 1.11 eV below the conduction-band bottom its energy is below zero, so it would form until it had pushed the Fermi level back.", "HSE06 often makes so wide a gap too narrow, by a few tenths of an eV or, in the widest, by over 2 eV, so levels may lie further from one edge or both than is given, and one just inside the true gap may be missed. The edges' error also passes into the formation energies of charged states, and of those with a shallow or localised carrier."]}, "run_times": {"this_property": ["Our DFT code, r²SCAN single point (20 atoms, 18 k-points): 28 s on 4 vCPUs (AMD EPYC).", "Our DFT code, r²SCAN single point (20 atoms, 90 k-points): 13 s on 16 vCPUs (AMD EPYC).", "Our DFT code, r²SCAN single point with band energies, 3 runs (20 atoms, 18 k-points): from 12 s (bands at 24 k-points) to 17 s (bands at 60 k-points) on 16 vCPUs (AMD EPYC), summing to 42 s.", "Our DFT code, r²SCAN single point with band energies (20 atoms, 18 k-points, bands at 12 k-points): 42 s on 4 vCPUs (AMD EPYC).", "Our DFT code, HSE06 single point with band energies (20 atoms, 18 k-points, bands at 4 k-points): 1.8 min on 32 vCPUs (AMD EPYC).", "Our DFT code, r²SCAN single point with band energies (20 atoms, 40 k-points, bands at 4 k-points): 18 s on 4 vCPUs (AMD EPYC).", "Our DFT code, r²SCAN DFPT Γ-point phonons, permittivity and Born charges with their ground state (20 atoms, 40 k-points, further k-points of its own for the field's response): 3.2 min on 16 vCPUs (Intel Xeon).", "pydefect, finite-size charge corrections, 30 runs: 2 to 5 s each on 4 vCPUs (AMD EPYC), summing to 95 s.", "Its runs, timed or not, include those on the perfect crystal, and any on an element, but not those behind its hull of competing phases."]}}